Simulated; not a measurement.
{"molecule": "La(NH2)", "what": "The cross section and rate for the ionisation of amidolanthanum by electrons, with its polarisability, in the gas", "formula": "H2LaN", "ligands": {"NH2": "amido"}, "about": "Each species is calculated as one molecule in vacuum, in its lowest form found. Molecules are chosen to fill series, and some have never been made.", "series": ["The ions of M(NH2), in the gas", "The ions of LaX, in the gas", "The ions of La(NH2)ₙ, in the gas"], "method": {"structure": "The lowest form found of the neutral, a singlet, from starts that the learned potential OrbMol-v2 proposed. It was relaxed in ωB97X-D3(BJ), in PySCF.", "cross_section": "The binary-encounter-Bethe (BEB) model of Kim and Rudd (Phys. Rev. A 50, 3954), a formula with no fitted constant, on the binding and kinetic energies of Hartree–Fock orbitals from PySCF 2.15.1. Those are in def2-TZVP. The level with the largest share (100%) of the orbital that ωB97X-D3(BJ)'s ion lacks is moved to ωB97M-V's vertical ionisation energy, as is any that lies above that, and the others keep Hartree–Fock's energies, which are often too deep. The rates depend strongly on those levels, so they're rougher than the peak. It's the total over all the ions that a collision gives, but leaves out excitation followed by autoionisation. Orbitals of like energies are listed together. Atoms beyond Ne have that basis uncontracted, and SBKJC core potentials, after Huo and Kim (Chem. Phys. Lett. 319, 576). Ionisation from those cores is left out.", "on_G₀W₀'s_levels": "The same sum, on ωB97X-D3(BJ)'s orbitals in that basis, with their binding energies from PySCF's G₀W₀ (density-fitted, by analytic continuation), and with no level moved. Each estimates a band of the photoelectron spectrum, without spin–orbit coupling, though beyond about 20 eV a real band often breaks up into satellites. Levels that DFT puts deeper than 40 eV only keep DFT's energies, and are marked so. A level's make-up is Löwdin's, in the free atoms' orbitals.", "dipole_and_polarisability": "ωB97M-V without its VV10 term, in PySCF, with all electrons in x2c-TZVPPall and diffuse functions. The polarisability is the electronic part alone, from the dipole in small static fields."}, "checks_against_measurements": ["On 1 measured peak cross section of a transition metal's compound, BEB on Hartree–Fock's levels is off by 0.30 Å² (2.0%), but that is too few to judge. BEB on G₀W₀'s levels is off by 9.7%.", "The rates, and the cross sections away from the peak, aren't checked.", "On 23 measured first photoelectron bands of transition metals' compounds (mostly closed shells), G₀W₀ is off by a mean of 0.25 eV (2.6%) and at most 0.7 eV, which passes the limit of 5% that was set beforehand. Their deeper levels aren't checked.", "On 16 measured polarisabilities (of hydrides, halides, three metallocenes and OsO4), ωB97M-V is off by a mean of 0.31 Å³ (3.6%), which passes the limit of 6% that was set beforehand, as do its trends. It had no case like this one, so this counts as unchecked."], "doubts": ["Some of these results are doubtful; see the notes after them."], "vertical_ionisation_energy_eV": {"ωB97M-V": 5.3, "PBE0-D3(BJ)": 5.25, "r²SCAN-D4": 5.22, "B2GP-PLYP-D3(BJ)": 5.38, "CCSD(T)": 5.49}, "Hartree–Fock_orbitals_[binding_eV,kinetic_eV,electrons]": [[4.9, 6.7, 2, "moved to the ionisation energy"], [10.5, 36.4, 2], [13.3, 41.9, 2], [17.0, 34.5, 2], [27.4, 36.4, 2], [28.6, 24.5, 4], [31.1, 37.5, 2], [49.7, 17.2, 2], [422.3, 601.9, 2]], "BEB_cross_section_Å²": {"8 eV": 3.55, "10 eV": 5.34, "12 eV": 6.68, "15 eV": 8.14, "20 eV": 9.62, "30 eV": 10.7, "50 eV": 11.0, "70 eV": 10.5, "100 eV": 9.44, "200 eV": 6.86, "500 eV": 3.81, "1000 eV": 2.26}, "its_peak": {"eV": 42, "Å²": 11.1}, "BEB_rate_coefficient_for_Maxwellian_electrons_m³_per_s": {"kT = 2 eV": {"value": 7.2e-15, "with_the_methods'_highest_and_lowest_ionisation_energies": [6.1e-15, 7.7e-15]}, "kT = 3 eV": {"value": 2.2e-14, "with_the_methods'_highest_and_lowest_ionisation_energies": [2e-14, 2.4e-14]}, "kT = 5 eV": {"value": 6.2e-14, "with_the_methods'_highest_and_lowest_ionisation_energies": [5.7e-14, 6.5e-14]}, "kT = 10 eV": {"value": 1.6e-13, "with_the_methods'_highest_and_lowest_ionisation_energies": [1.5e-13, 1.6e-13]}}, "on_G₀W₀'s_levels": {"G₀W₀_levels_[binding_eV,kinetic_eV,electrons,make-up]": [[5.4, 7.8, 2, "86% La 6s"], [9.5, 37.1, 2, "86% N 2p"], [12.0, 42.9, 2, "66% N 2p"], [15.8, 35.3, 2, "64% N 2p, 32% H 1s"], [24.4, 44.2, 2, "38% N 2s, 28% La 5p"], [26.4, 24.5, 4, "100% La 5p"], [27.2, 30.6, 2, "66% La 5p, 23% N 2s"], [44.7, 17.5, 2, "98% La 5s", "DFT's"], [391.1, 601.4, 2, "100% N 1s", "DFT's"]], "BEB_cross_section_Å²": {"8 eV": 3.21, "10 eV": 4.99, "12 eV": 6.41, "15 eV": 8.03, "20 eV": 9.7, "30 eV": 11.1, "50 eV": 11.7, "70 eV": 11.2, "100 eV": 10.1, "200 eV": 7.36, "500 eV": 4.09, "1000 eV": 2.43}, "its_peak": {"eV": 46, "Å²": 11.7}, "BEB_rate_coefficient_for_Maxwellian_electrons_m³_per_s": {"kT = 2 eV": 6.6e-15, "kT = 3 eV": 2.1e-14, "kT = 5 eV": 6.1e-14, "kT = 10 eV": 1.6e-13}, "agreement": "Its first level, at 5.36 eV, is 2% above ωB97M-V's vertical ionisation energy without its spin–orbit shift. Its peak is 5% above that on Hartree–Fock's levels, and its rate at kT = 3 eV is 6% below theirs."}, "in_ωB97M-V": {"dipole_moment_D": 0.08, "mean_polarisability_Å³": 28.9}, "atoms_in_ωB97X-D3(BJ)_Å": "La 0.000 0.000 0.000; N 0.954 -0.700 1.871; H 1.603 -0.183 2.453; H 0.810 -1.610 2.296", "notes_on_the_results": {"doubts": ["The lowest state of La(NH2)⁺ at the neutral's structure differs from the neutral's by more than one electron's orbital, so a spectrum's first strong band may be another's."]}, "run_times": ["ωB97X-D3(BJ) relaxations of a neutral species, with its vibrations, and its single points in four functionals and with spin–orbit coupling, and its ions at that structure, its Hartree–Fock orbitals and its dipole in small fields, in PySCF (4 atoms): 433 s on 4 vCPUs (AMD EPYC).", "a repeat of a neutral's Hartree–Fock orbitals, in PySCF (4 atoms): 6 s on 16 vCPUs (AMD EPYC).", "ωB97X-D3(BJ) single points of a neutral and its cation, with the neutral's Hartree–Fock orbitals and G0W0 levels, in PySCF (4 atoms): 25 s on 4 vCPUs (AMD EPYC)."]}